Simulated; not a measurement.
{"material": "amorphous Hf₀.₉Ca₀.₁O₁.₁₆N₀.₅ on 4H-SiC", "family": "amorphous insulators on GaN and silicon carbide", "design": {"channel": "4H-SiC", "host": "Hf", "guest": "Ca", "share": 0.1, "nitrogen": 0.3}, "what": "one cell of amorphous Hf₀.₉Ca₀.₁O₁.₁₆N₀.₅", "formula": "Ca4Hf36N20O46", "method": "Quenched from the melt with the learned potential PET-MAD, which also gave the vibrations, and relaxed with its cell in r²SCAN (our DFT code). The gap with vibrations is from one snapshot, so its difference from the gap at rest is noisy. A gap is at Γ. It passes over one filled level for every 20 anions, and up to as many empty ones that are spread over fewer than ten atoms. The optical permittivity is from r²SCAN in VASP.", "check_against_measurements": {"summary": "Barriers for holes were compared with 18 photoemission values from three groups, mostly of simple oxides on GaN. A change of insulator within one group's values was 0.63 eV off, against 1.03 eV for predicting no change, but among the metal oxides alone it was hardly better than predicting no change. Barriers for electrons failed the same check (1.6 eV off, no better than no change), and oxynitrides, the interface's own dipole and the other properties are unchecked.", "properties": {"barrier for holes": {"bar": "missed, with an error in a change of 0.63 eV, where 0.5 was allowed and predicting no change gives 1.03", "least_change_taken_as_resolved": "0.65 eV"}}, "failed": {"barrier for electrons": "an error in a change of 1.63 eV, against a bar of 0.50 and 1.60 for predicting no change"}}, "known_limit": "Against 12 measured cases on GaN and SiC, ten of this method's conduction edges were within about 0.8 eV, as often high as low. MgO's was about 3 eV too low, and that of an oxide of Al and Ti 1.5 eV too high. So a change in the barrier for electrons between insulators was no better than predicting none.", "caveats": ["By our own rule, a cell is partly crystallised if its cations' strongest Bragg peak is over half a perfect crystal's. Glassy ones have 0.15 to 0.4 of it, and some lie between.", "The hybrid's gaps of these glasses can miss those of real films by about 2 eV either way. Silica's is 9.9 eV against a measured 8.9 (Afanas'ev and Stesmans, 2000), and MgO's barriers on GaN are 2.3 eV for holes and 0.1 for electrons, against a measured 1.2 and 2.8 (Supardan and colleagues, 2019)."], "quench_ps": 13.8, "partly_crystallised": false, "density_g_cm3": 9.025, "optical_permittivity_zz": 4.993, "gap_ev": {"r2scan": 3.22, "hse06": 4.054, "dielectric_dependent_pbe0": 4.407, "dielectric_dependent_pbe0_with_vibrations": 4.144}, "cations": {"Ca": {"anions_around": 6.75, "median_bond_angstrom": 2.41}, "Hf": {"anions_around": 6.083, "median_bond_angstrom": 2.127}}, "largest_force_left_ev_angstrom": 0.025, "structure_from_learned_potential": {"lattice_angstrom": [[11.2, 0.0, 0.0], [0.0, 11.2, 0.0], [0.0, 0.0, 11.2]], "sites_fractional": [["O", 0.7676, 0.7328, 0.4756], ["O", 0.0988, 0.4362, 0.5741], ["O", 0.8402, 0.4756, 0.9554], ["O", 0.2197, 0.8184, 0.5701], ["O", 0.392, 0.1695, 0.844], ["O", 0.4183, 0.9177, 0.2771], ["Hf", 0.3349, 0.7667, 0.8175], ["Hf", 0.9208, 0.6386, 0.3631], ["Hf", 0.2373, 0.4414, 0.2224], ["Hf", 0.3652, 0.0197, 0.9479], ["Hf", 0.1453, 0.5534, 0.8514], ["Hf", 0.6132, 0.6941, 0.5665], ["Hf", 0.7439, 0.0824, 0.0595], ["N", 0.6423, 0.302, 0.4885], ["O", 0.114, 0.856, 0.085], ["O", 0.693, 0.8803, 0.6428], ["Hf", 0.6128, 0.4867, 0.7767], ["N", 0.6036, 0.4075, 0.2657], ["O", 0.331, 0.4591, 0.3844], ["Hf", 0.0295, 0.9561, 0.2363], ["O", 0.6971, 0.8705, 0.3117], ["O", 0.9858, 0.5231, 0.7742], ["Hf", 0.0165, 0.0961, 0.968], ["Ca", 0.2811, 0.1253, 0.2459], ["O", 0.1072, 0.3717, 0.097], ["O", 0.6832, 0.1559, 0.2275], ["N", 0.7714, 0.0992, 0.8702], ["O", 0.916, 0.7646, 0.7616], ["O", 0.2989, 0.6097, 0.1564], ["Hf", 0.3623, 0.4229, 0.7159], ["Hf", 0.6337, 0.5877, 0.2408], ["Hf", 0.912, 0.5151, 0.6026], ["O", 0.9817, 0.2436, 0.8608], ["Hf", 0.8281, 0.9566, 0.7674], ["O", 0.6415, 0.6175, 0.8961], ["O", 0.6285, 0.0327, 0.4471], ["N", 0.5139, 0.5248, 0.6256], ["O", 0.9858, 0.784, 0.2696], ["Hf", 0.1369, 0.6974, 0.1834], ["O", 0.8374, 0.48, 0.4343], ["O", 0.9187, 0.2246, 0.3766], ["N", 0.8072, 0.6108, 0.2138], ["Hf", 0.7731, 0.9182, 0.4692], ["Hf", 0.2107, 0.3347, 0.4827], ["O", 0.1015, 0.6013, 0.0168], ["Hf", 0.815, 0.6505, 0.8585], ["N", 0.0001, 0.652, 0.5277], ["Ca", 0.7917, 0.8099, 0.1453], ["N", 0.5823, 0.1233, 0.667], ["N", 0.6987, 0.3258, 0.7799], ["Ca", 0.2707, 0.1092, 0.6918], ["N", 0.6432, 0.2484, 0.0129], ["O", 0.8953, 0.2051, 0.0668], ["Hf", 0.0052, 0.0835, 0.4854], ["N", 0.5596, 0.7055, 0.1244], ["O", 0.3391, 0.9376, 0.7635], ["O", 0.4879, 0.8132, 0.5367], ["N", 0.0577, 0.5542, 0.2588], ["N", 0.6279, 0.9458, 0.0896], ["N", 0.3767, 0.8279, 0.9884], ["Hf", 0.5818, 0.997, 0.267], ["N", 0.9948, 0.966, 0.8446], ["N", 0.1672, 0.292, 0.3162], ["O", 0.8912, 0.3335, 0.6304], ["O", 0.25, 0.7753, 0.2989], ["O", 0.5684, 0.6084, 0.4086], ["Hf", 0.5037, 0.1639, 0.5001], ["Hf", 0.3972, 0.7668, 0.1631], ["Hf", 0.5131, 0.9402, 0.6719], ["Hf", 0.0548, 0.312, 0.7093], ["N", 0.381, 0.3056, 0.5628], ["O", 0.4116, 0.1194, 0.0865], ["Hf", 0.8105, 0.2988, 0.9257], ["Hf", 0.5729, 0.185, 0.8449], ["O", 0.537, 0.9905, 0.8685], ["Hf", 0.7668, 0.3333, 0.3469], ["O", 0.9641, 0.9164, 0.5659], ["Hf", 0.934, 0.5256, 0.1086], ["O", 0.0912, 0.1101, 0.1502], ["N", 0.1176, 0.1928, 0.5868], ["O", 0.1962, 0.0917, 0.9361], ["Hf", 0.2901, 0.895, 0.4323], ["Hf", 0.5332, 0.2663, 0.1641], ["O", 0.4766, 0.3809, 0.839], ["Hf", 0.7382, 0.2275, 0.6298], ["O", 0.3677, 0.3506, 0.1402], ["N", 0.1486, 0.7378, 0.8067], ["O", 0.7551, 0.5803, 0.6869], ["O", 0.899, 0.995, 0.354], ["O", 0.3236, 0.5846, 0.7961], ["O", 0.9063, 0.7009, 0.0068], ["O", 0.7467, 0.8299, 0.8871], ["Hf", 0.0571, 0.781, 0.6331], ["O", 0.8382, 0.0807, 0.5978], ["O", 0.5126, 0.775, 0.7708], ["O", 0.3862, 0.0256, 0.5398], ["Hf", 0.5804, 0.8179, 0.9571], ["Hf", 0.5015, 0.4393, 0.4568], ["Ca", 0.273, 0.2834, 0.9719], ["N", 0.1484, 0.003, 0.3784], ["N", 0.2038, 0.3788, 0.8001], ["O", 0.8725, 0.3807, 0.2018], ["Hf", 0.0331, 0.8113, 0.9257], ["O", 0.4684, 0.1682, 0.3177], ["O", 0.902, 0.9779, 0.0902], ["Hf", 0.0141, 0.2649, 0.2147]]}, "structure_after_r2scan": {"lattice_angstrom": [[11.035, 0.108, 0.014], [0.108, 11.494, -0.158], [0.014, -0.158, 11.031]], "sites_fractional": [["O", 0.761, 0.7331, 0.4735], ["O", 0.0962, 0.437, 0.5769], ["O", 0.8331, 0.4722, 0.9572], ["O", 0.2344, 0.8108, 0.5962], ["O", 0.4041, 0.1739, 0.8513], ["O", 0.4081, 0.9195, 0.2736], ["Hf", 0.3205, 0.7784, 0.779], ["Hf", 0.9106, 0.6446, 0.3648], ["Hf", 0.2372, 0.4394, 0.2228], ["Hf", 0.3706, 0.0179, 0.944], ["Hf", 0.1453, 0.5628, 0.8527], ["Hf", 0.6037, 0.6942, 0.5681], ["Hf", 0.749, 0.0696, 0.0617], ["N", 0.644, 0.3014, 0.489], ["O", 0.1247, 0.8461, 0.095], ["O", 0.6947, 0.8852, 0.6394], ["Hf", 0.6186, 0.4858, 0.7815], ["N", 0.6024, 0.4053, 0.2691], ["O", 0.3255, 0.4586, 0.3881], ["Hf", 0.0318, 0.9495, 0.2405], ["O", 0.6993, 0.8705, 0.3052], ["O", 0.9818, 0.5381, 0.7809], ["Hf", 0.0219, 0.0979, 0.9607], ["Ca", 0.2811, 0.1098, 0.2541], ["O", 0.1001, 0.368, 0.0999], ["O", 0.6774, 0.1422, 0.2245], ["N", 0.7709, 0.0911, 0.8743], ["O", 0.9144, 0.77, 0.7605], ["O", 0.3031, 0.6097, 0.1606], ["Hf", 0.362, 0.4337, 0.7157], ["Hf", 0.623, 0.5834, 0.2342], ["Hf", 0.9194, 0.5183, 0.6011], ["O", 0.9779, 0.2418, 0.8609], ["Hf", 0.8305, 0.9567, 0.7627], ["O", 0.6422, 0.626, 0.8957], ["O", 0.6254, 0.0272, 0.4478], ["N", 0.5202, 0.5243, 0.6261], ["O", 0.9779, 0.7833, 0.2737], ["Hf", 0.137, 0.6908, 0.1926], ["O", 0.8368, 0.4846, 0.4358], ["O", 0.9207, 0.2277, 0.379], ["N", 0.7993, 0.6053, 0.2124], ["Hf", 0.7715, 0.9159, 0.4642], ["Hf", 0.2102, 0.3343, 0.4823], ["O", 0.109, 0.5862, 0.0263], ["Hf", 0.8199, 0.6532, 0.855], ["N", 0.0015, 0.6554, 0.5296], ["Ca", 0.7836, 0.8001, 0.1377], ["N", 0.5882, 0.1253, 0.6641], ["N", 0.6986, 0.3205, 0.7885], ["Ca", 0.2808, 0.1258, 0.6947], ["N", 0.6446, 0.2439, 0.019], ["O", 0.8973, 0.1923, 0.0716], ["Hf", 0.0043, 0.0838, 0.4909], ["N", 0.5544, 0.7087, 0.1205], ["O", 0.3406, 0.9521, 0.7576], ["O", 0.481, 0.8178, 0.5233], ["N", 0.054, 0.555, 0.2646], ["N", 0.6244, 0.9425, 0.0839], ["N", 0.3771, 0.831, 0.9725], ["Hf", 0.577, 0.9932, 0.262], ["N", 0.0012, 0.9664, 0.8394], ["N", 0.1744, 0.2878, 0.3116], ["O", 0.8896, 0.3424, 0.633], ["O", 0.2514, 0.768, 0.3129], ["O", 0.5617, 0.6063, 0.4068], ["Hf", 0.5051, 0.1682, 0.4998], ["Hf", 0.389, 0.7694, 0.1517], ["Hf", 0.5173, 0.9493, 0.6627], ["Hf", 0.0529, 0.3149, 0.7141], ["N", 0.3828, 0.3087, 0.563], ["O", 0.4097, 0.1184, 0.0899], ["Hf", 0.807, 0.2997, 0.942], ["Hf", 0.5859, 0.1724, 0.8481], ["O", 0.5415, 0.9849, 0.8579], ["Hf", 0.771, 0.3427, 0.3498], ["O", 0.9587, 0.9136, 0.5657], ["Hf", 0.9384, 0.5176, 0.1093], ["O", 0.091, 0.0991, 0.1539], ["N", 0.1193, 0.1985, 0.5884], ["O", 0.2007, 0.0987, 0.9289], ["Hf", 0.3001, 0.8843, 0.4418], ["Hf", 0.5303, 0.2607, 0.1666], ["O", 0.4712, 0.4088, 0.8473], ["Hf", 0.7425, 0.2331, 0.6301], ["O", 0.3725, 0.3578, 0.135], ["N", 0.1421, 0.7445, 0.8219], ["O", 0.7568, 0.581, 0.6863], ["O", 0.8982, 0.0015, 0.3546], ["O", 0.3102, 0.5972, 0.7645], ["O", 0.9133, 0.6927, 0.0086], ["O", 0.7517, 0.828, 0.8907], ["Hf", 0.0537, 0.7838, 0.6371], ["O", 0.8464, 0.0869, 0.6069], ["O", 0.513, 0.7742, 0.7496], ["O", 0.3873, 0.0317, 0.5363], ["Hf", 0.5755, 0.8093, 0.9434], ["Hf", 0.502, 0.4384, 0.4554], ["Ca", 0.2784, 0.286, 0.9702], ["N", 0.1487, 0.9936, 0.3888], ["N", 0.2027, 0.3873, 0.8031], ["O", 0.872, 0.3752, 0.1958], ["Hf", 0.0231, 0.8229, 0.9389], ["O", 0.4662, 0.1683, 0.3193], ["O", 0.9084, 0.9602, 0.0807], ["Hf", 0.0156, 0.2572, 0.2152]]}, "run_times": ["r²SCAN and HSE06 on the channel's crystal in our DFT code (8 atoms): 8 s on 16 vCPUs (Intel Xeon).", "melt, quench and vibrations of the glass with PET-MAD, 6 runs (106 atoms): 1,620 to 2,416 s each on 4 vCPUs (AMD EPYC).", "r²SCAN relaxation of the glass in our DFT code, 6 runs (106 atoms): 438 to 1,194 s each on 16 vCPUs (Intel Xeon).", "levels of the glass in our DFT code, once with HSE06 and twice with dielectric-dependent PBE0, 6 runs (106 atoms): 785 to 1,498 s each on 16 vCPUs (Intel Xeon).", "melt and quench of the insulator on the channel with PET-MAD, 10 runs (279 atoms): 1,269 to 1,679 s each on 16 vCPUs (AMD EPYC, Intel Xeon).", "r²SCAN relaxation of the stack in our DFT code, 10 runs (375 atoms): 412 to 892 s each on 16 vCPUs (Intel Xeon)."]}